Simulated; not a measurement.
{"formula": "CuIn4SbS8", "space_group": "R3m", "property": "dielectric response", "method": {"name": "r²SCAN perturbation theory, at 0 K", "program": "dft", "known_error": "In our tests against measurements, in r²SCAN, electronic permittivities were typically 5% off (81 crystals)."}, "notes": ["HSE06, or a U, can also open a gap in a crystal that is really a metal, and an insulator's response then doesn't apply to it.", "The remaining notes are on the crystal's structure and ground state.", "The ground state's two gaps alone don't show whether spin–orbit coupling has inverted the bands.", "r²SCAN puts Cu's and Ag's filled d levels too high, so such a compound's gap is typically 0.6 to 1.1 eV too narrow, and can close."], "structure": {"cell": {"a": 7.677, "c": 18.635}, "sites": [["Cu", "3a", 0, 0, 0], ["In", "3a", 0, 0, 0.2478], ["In", "9b", 0.1744, 0.8256, 0.4564], ["Sb", "3a", 0, 0, 0.6308], ["S", "3a", 0, 0, 0.3829], ["S", "3a", 0, 0, 0.8722], ["S", "9b", 0.1666, 0.8334, 0.7108], ["S", "9b", 0.1738, 0.8262, 0.201]], "relaxed_in": "r²SCAN", "starting_structure": "a calculated one from the Alexandria database"}, "values": {"static_permittivity": null, "electronic_permittivity": null, "ionic_permittivity": null, "refractive_index": null, "principal_refractive_indices": null, "birefringence": null, "reflectance_below_the_gap": null, "electronic_polarisability_Å3_per_formula_unit": null, "static_permittivity_tensor": null, "electronic_permittivity_tensor": null, "born_charges_e": null, "infrared_active_frequencies_cm-1": null, "permittivity_that_each_adds": null, "other_optical_frequencies_cm-1": null, "highest_polar_longitudinal_frequency_cm-1": null}, "ground_state": {"method": "r²SCAN", "program": "dft", "energy_above_hull_meV_per_atom": 39, "magnetic_order": "none"}, "notes_on_the_results": {"notes": ["No permittivity is given. In r²SCAN the crystal has no gap, so it screens a steady field completely.", "The crystal has no gap in r²SCAN, and a separate run found one of 0.36 eV in HSE06. Band gap in HSE06, with spin–orbit coupling: 0.36 eV, against 0.36 eV without it. With it the least direct gap is 1.12 eV."]}}